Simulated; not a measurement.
{"property": "formation energy and charge levels of a defect in a 2D semiconductor or insulator", "host": "monolayer TiS₃ (ZrSe₃ type)", "formula": "TiS3", "defect": "P on an inner site of S", "symbol": "P_S(inner)", "series": ["Atoms on an inner site of S, in monolayer TiS₃, with what is put in changing", "Monolayers with P on the site of an anion, with the host changing"], "method": "Plane-wave PAW DFT in our DFT code, on a free-standing monolayer that repeats only in its plane, with no symmetry and no vibrations. r²SCAN+rVV10 made 76 rough relaxations in a cell of 64 sites at one k-point, from different sites, remade bonds, random moves and net spins, and from the lowest neutral shapes among 120 relaxations in a learned potential. The search had no starts from the learned potential PET-MAD. In 3,051 other cases its starts gave a neutral form over 0.1 eV (4% of a typical gap) below the other first starts' in 1.0%, and such a form of another defect in 2.4%. That test covered only neutral states. r²SCAN+rVV10 relaxed the lowest few at each charge in the main cell of 192 sites at Γ, and HSE06, which has no dispersion here, relaxed the lowest few of those, and each charge's shape at the next. r²SCAN+rVV10 also tried HSE06's lowest. rev-vdW-DF2 relaxed only r²SCAN+rVV10's lowest, or failing that HSE06's. Each of these three functionals has its own lattice, which is held. Forces were brought under 0.025 eV/Å. The charges from −2 to +2 were tried. The screened hybrid is a single point on HSE06's structure. It is r²SCAN with a share of exact exchange that follows the sheet's calculated screening, from 8% at short range to 100% at long range. Spin–orbit coupling is only in the values that name it, which are single points with any moment along the normal. Each listed charge's lowest state in the main cell was tested by our DFT code's search for lower electronic states. A charged cell is corrected to a lone defect by our own form of the dielectric-slab correction (after Komsa and others, Phys. Rev. X 4, 031044), with r²SCAN+rVV10's static polarisabilities and the far atoms' potentials.", "lab_check_and_known_error": "This kind missed its lab check for levels, sites and ionisation energies, and passed it for the type of doping. The levels were measured by tunnelling in Mo and W dichalcogenides on substrates, while these sheets are free, and are themselves uncertain by 0.1 to 0.35 eV. With spin–orbit shifts added, HSE06's one-electron levels missed 21 measured depths by 0.30 eV on average (14% of the gap, against a mark of 10%), mostly by being shallower, and ordered 87% of clearly different pairs rightly. Its charge transition levels missed 12 by 0.29 eV (15%), the screened hybrid's by 0.27 (14%), and both ordered only 55% rightly. HSE06 had the measured type of doping in 24 of 26 cases, and the site, shape or spin in 10 of 14, some of them measured on thicker crystals, and two hosts' ionisation energies missed by 3% on average. Before doubtful measurements were set aside those were 25 of 29, 10 of 15 and, for three hosts, 6%. No formation energy was checked against a measurement. In r²SCAN+rVV10, and mostly in Mo and W dichalcogenides, a cell about twice as large moved formation energies and levels by 0.02 eV on average (under 1% of the mean energy or gap), though a shallow carrier's can move by 0.2. In that functional VASP repeated 49 formation energies to 0.02 eV on average (0.7% of their mean size), and 99 levels to under 0.01 eV (0.3% of the gap). In 59 cases from across this kind, a search with three times the starts found an HSE06 state that was over 0.1 eV lower (4% of a typical gap) at 10 of 195 charges, by up to 0.85 eV, though at none in a Mo or W dichalcogenide.", "definitions": "A defect counts as named while its guests stay near their sites and no other atom leaves its own by most of a bond. Other defects of the same atoms, such as swaps, weren't searched in full. Charge transition levels are thermodynamic, between the lowest shapes and spins found at each charge, and include the weakly screened energy of charging a sheet in vacuum. Of the band gaps, only the screened hybrid's and G₀W₀'s have that energy too, so a level just beyond another method's edge (a negative depth) can be inside a free sheet's gap. The screened hybrid's depths can be a few tenths of an eV too large, as its gap is mostly wider than G₀W₀'s and lacks spin–orbit coupling. A substrate or a dielectric would narrow the gap, and make donors and acceptors shallower. A carrier spreads over the cell if its mean weight on the outer half of the atoms is over 60% of that on all. A charge that is only such a carrier isn't counted, and a method that doesn't hold a charge has no value for its levels. A defect that is positive at mid-gap acts as a donor, and one that is negative as an acceptor, while a neutral one may still be a deep trap. There two charges are given where a level lies within 0.1 eV, and a neutral defect's spread carrier counts as given up. The screening length is 2π times the in-plane polarisability. One-electron levels are Kohn–Sham eigenvalues above that method's valence band, aligned by the far atoms with no charge correction. They're among the ten bands on either side of the last filled one, less those that spread over the cell. Without spin or spin–orbit coupling each holds two electrons. HSE06's solid reservoirs have r²SCAN+rVV10's cells, which are scaled to its own minimum unless they hold layers, chains or molecules. In a limit that is rich in one of the host's elements, the monolayer sets the other's, and no further compound is considered. A method in which the monolayer is unstable against its elements has no such limits. Heights count from the bent sheet, and nearest atoms are in Å from the defect's middle, with z along the normal. Moments are Hirshfeld's. A small v is a vacancy.", "notes": ["At the charge +2, r²SCAN+rVV10 didn't hold a further hole at the defect.", "At the charge -2, r²SCAN+rVV10 didn't hold a further electron at the defect."], "host_values": {"lattice_constants_Å": {"HSE06": [3.395, 5.007], "r²SCAN+rVV10": [3.401, 5.007], "rev-vdW-DF2": [3.396, 4.993]}, "bonds_in_HSE06_Å": {"S–S": [2.03], "Ti–S": [2.44, 2.47, 2.66]}, "band_gap_eV": {"HSE06": 1.09, "screened hybrid": 1.51, "r²SCAN+rVV10": 0.52, "rev-vdW-DF2": 0.3, "r²SCAN+rVV10 with spin–orbit coupling": 0.52, "G₀W₀ from r²SCAN, on HSE06's structure": 1.37}, "valence_band_from_the_vacuum_eV": {"HSE06": -5.76, "screened hybrid": -6.03, "r²SCAN+rVV10": -5.59, "rev-vdW-DF2": -5.58, "r²SCAN+rVV10 with spin–orbit coupling": -5.59}, "static_screening_length_in_r²SCAN+rVV10_Å": 69.6, "formation_energy_eV_per_formula_unit": {"HSE06": -4.48, "r²SCAN+rVV10": -4.47, "rev-vdW-DF2": -4.16}}, "formation_energy_when_neutral_eV": {"from black P and α-S": {"HSE06": 2.27, "r²SCAN+rVV10": 2.28, "rev-vdW-DF2": 2.02}, "on the two limits": "They are lower bounds, since a guest's own compounds with the host's elements may form first, which can raise them by several eV.", "Ti-rich, with P from black P": {"HSE06": 0.78, "r²SCAN+rVV10": 0.79, "rev-vdW-DF2": 0.63}, "S-rich, with P from black P": {"HSE06": 2.27, "r²SCAN+rVV10": 2.28, "rev-vdW-DF2": 2.02}}, "charge_with_the_Fermi_level_at_mid_gap": {"HSE06": "0", "screened hybrid": "0", "r²SCAN+rVV10": "0", "rev-vdW-DF2": "0"}, "charges_stable_within_the_gap": {"HSE06": [1, 0, -1], "screened hybrid": [1, 0, -1]}, "charge_transition_levels": [{"transition": "(+1/0)", "from_the_vacuum_eV": {"HSE06": -5.36, "screened hybrid": -5.46, "r²SCAN+rVV10": -5.53, "rev-vdW-DF2": -5.68, "r²SCAN+rVV10 with spin–orbit coupling": -5.53}, "above_the_valence_band_eV": {"HSE06": 0.41, "screened hybrid": 0.56, "r²SCAN+rVV10": 0.06, "rev-vdW-DF2": -0.1, "r²SCAN+rVV10 with spin–orbit coupling": 0.06}, "below_the_conduction_band_eV": {"HSE06": 0.69, "screened hybrid": 0.94, "r²SCAN+rVV10": 0.46, "rev-vdW-DF2": 0.4, "r²SCAN+rVV10 with spin–orbit coupling": 0.46}}, {"transition": "(0/-1)", "from_the_vacuum_eV": {"HSE06": -5.1, "screened hybrid": -5.13, "r²SCAN+rVV10": -5.11, "rev-vdW-DF2": -5.1, "r²SCAN+rVV10 with spin–orbit coupling": -5.11}, "above_the_valence_band_eV": {"HSE06": 0.67, "screened hybrid": 0.9, "r²SCAN+rVV10": 0.48, "rev-vdW-DF2": 0.48, "r²SCAN+rVV10 with spin–orbit coupling": 0.48}, "below_the_conduction_band_eV": {"HSE06": 0.43, "screened hybrid": 0.61, "r²SCAN+rVV10": 0.04, "rev-vdW-DF2": -0.18, "r²SCAN+rVV10 with spin–orbit coupling": 0.04}}], "agreement_of_the_methods": "HSE06, r²SCAN+rVV10 and rev-vdW-DF2 agree on the sign of the formation energy from the elements, and span 0.26 eV, or 11% of the largest. HSE06, screened hybrid, r²SCAN+rVV10 and rev-vdW-DF2 agree on its charge at mid-gap. From the vacuum, the 4 functionals' (+1/0) levels span 0.32 eV, or 29% of HSE06's gap. From the vacuum, the 4 functionals' (0/-1) levels span 0.03 eV, or 3% of HSE06's gap.", "states": [{"charge": 1, "method": "HSE06", "net_spin_μB": 0, "structure": "One P lies 0.09 Å inwards and 0.47 Å sideways from a site of S, with 1 S at 2.21 Å and 3 Ti at 2.42, 2.52 and 2.57 Å. From it, that site's other neighbours are 1 Ti at 3.26 Å. Of the host's atoms, these have drawn apart: S–Ti from 2.66 to 3.24 Å.", "Bader_charges_e": ["P -0.45"], "one_electron_levels_in_the_gap_eV": {"HSE06": [], "r²SCAN+rVV10 with spin–orbit coupling": []}, "charge_correction_eV": 0.68, "nearest_atoms": ["P 0.00 0.00 0.34", "S -1.28 1.69 -0.31", "Ti -1.55 -0.60 -1.43", "Ti 1.86 -0.31 -1.41", "Ti 0.28 2.22 1.50", "Ti 0.11 -3.11 1.31", "S 1.92 2.17 -0.38", "S 1.78 -2.84 -0.41", "S 1.74 -1.88 2.71", "S -1.43 1.09 2.94", "S -1.53 -1.94 2.68", "S -1.54 -2.99 -0.45", "S 3.49 -0.36 0.42", "S -3.26 -0.53 0.41", "S 0.11 0.54 -2.97", "S 1.96 1.15 2.87", "S 0.22 -1.48 -2.85"], "next_states_found": [{"higher_by_eV": {"HSE06": 0.54}, "net_spin_μB": 2, "structure": "One P lies 0.31 Å sideways from a site of S, with 4 Ti at 2.51, 2.55 (×2) and 3.03 Å."}]}, {"charge": 0, "method": "HSE06", "net_spin_μB": 1, "structure": "One P lies 0.12 Å outwards from a site of S, with 4 Ti at 2.58 (×2) and 2.60 (×2) Å.", "largest_moments_μB": ["P 0.36", "Ti 0.12", "Ti 0.12"], "Bader_charges_e": ["P -0.76"], "one_electron_levels_in_the_gap_eV": {"HSE06": ["0.75: down, empty, 36% on S, 36% on Ti, 29% on P"], "r²SCAN+rVV10 with spin–orbit coupling": ["0.31: empty"]}, "nearest_atoms": ["P 0.00 0.00 0.55", "Ti 1.69 0.00 -1.40", "Ti -1.69 0.00 -1.40", "Ti 0.00 -2.47 1.37", "Ti 0.00 2.47 1.37", "S 1.68 -2.46 -0.43", "S -1.68 2.46 -0.43", "S 1.68 2.47 -0.43", "S -1.68 -2.47 -0.43", "S 1.70 -1.48 2.84", "S -1.70 1.49 2.84", "S -1.70 -1.49 2.84", "S 1.70 1.49 2.84", "S -3.33 0.00 0.43", "S 3.33 0.00 0.43", "S 0.00 1.01 -2.87", "S 0.00 -1.02 -2.87"], "next_states_found": [{"higher_by_eV": {"HSE06": 0.05}, "net_spin_μB": 1, "structure": "One P lies 0.10 Å sideways from a site of S, with 4 Ti at 2.46 (×2), 2.66 and 2.83 Å."}, {"higher_by_eV": {"HSE06": 0.93}, "net_spin_μB": 3, "structure": "One P lies 0.08 Å outwards from a site of S, with 4 Ti at 2.55 (×2) and 2.66 (×2) Å."}]}, {"charge": -1, "method": "HSE06", "net_spin_μB": 0, "structure": "One P lies on a site of S, with 4 Ti at 2.46 (×2) and 2.63 (×2) Å.", "Bader_charges_e": ["P -0.92"], "one_electron_levels_in_the_gap_eV": {"HSE06": ["0.13: filled, 48% on S, 31% on Ti, 21% on P", "0.19: filled, 60% on S, 31% on Ti, 9% on P"], "r²SCAN+rVV10 with spin–orbit coupling": ["0.16 (×2): filled", "0.19 (×2): filled"]}, "charge_correction_eV": 0.71, "nearest_atoms": ["P 0.00 0.00 0.45", "Ti 1.67 0.00 -1.35", "Ti -1.67 0.00 -1.35", "Ti 0.00 2.48 1.35", "Ti 0.00 -2.48 1.35", "S 1.69 2.50 -0.43", "S 1.69 -2.50 -0.43", "S -1.69 -2.50 -0.42", "S -1.69 2.50 -0.43", "S 1.70 1.48 2.81", "S 1.70 -1.48 2.81", "S -1.70 -1.48 2.81", "S -1.70 1.48 2.81", "S -3.40 0.00 0.42", "S 3.40 0.00 0.42", "S 0.00 -1.01 -2.86", "S 0.00 1.01 -2.86"]}], "lowest_neutral_shapes_of_the_search": [{"method": "r²SCAN+rVV10, roughly, in the small cell", "above_the_lowest_eV": 0.0, "net_spin_μB": 1, "structure": "One P lies on a site of S, with 4 Ti at 2.46 (×2), 2.71 and 2.78 Å."}, {"method": "r²SCAN+rVV10, roughly, in the small cell", "above_the_lowest_eV": 0.47, "net_spin_μB": 1, "structure": "One S lies 0.72 Å inwards and 0.68 Å sideways from a site of S, with 1 P at 2.16 Å and 2 Ti at 2.35 and 2.63 Å. From it, that site's other neighbours are 1 S at 2.66 Å. One P lies 0.10 Å outwards and 0.38 Å sideways from a site of S, with 1 S at 2.16 Å and 4 Ti at 2.51, 2.61, 2.68 and 3.10 Å. Those two sites are 3.29 Å apart."}], "run_times": ["r²SCAN+rVV10 single point in our DFT code (64 atoms): 19 s on 4 vCPUs (AMD EPYC).", "r²SCAN+rVV10 rough relaxations of the search, up to eight in turn, in our DFT code, 17 runs (64 atoms): 39 to 1,430 s each on 4 vCPUs (AMD EPYC 9755).", "relaxations with a learned potential, and not DFT (64 atoms): 3 s on one shared H100.", "r²SCAN+rVV10 single point in our DFT code, 5 runs (192 atoms): 58 to 229 s each on 16 vCPUs (AMD EPYC, AMD EPYC 9755).", "r²SCAN+rVV10 relaxation in our DFT code, 9 runs (192 atoms): 176 to 992 s each on 16 vCPUs (AMD EPYC 9755, Intel Xeon 6975P-C).", "HSE06 single point in our DFT code (192 atoms): 14 s on one H200.", "HSE06 relaxation in our DFT code, 7 runs (192 atoms): 14 to 39 s each on one H100.", "HSE06 search for a lower electronic state in our DFT code, 4 runs (192 atoms): 47 to 73 s each on one H100.", "r²SCAN+rVV10 search for a lower electronic state in our DFT code, 3 runs (192 atoms): 723 to 912 s each on 16 vCPUs (AMD EPYC 9755, Intel Xeon 6975P-C).", "screened hybrid single point in our DFT code (192 atoms): 42 s on one H200.", "screened hybrid single point with a search for a lower electronic state in our DFT code, 3 runs (192 atoms): 55 to 138 s each on one H100.", "rev-vdW-DF2 single point in our DFT code (192 atoms): 39 s on 16 vCPUs (AMD EPYC).", "rev-vdW-DF2 relaxation with a search for a lower electronic state in our DFT code, 3 runs (192 atoms): 169 to 460 s each on 16 vCPUs (AMD EPYC 9755).", "r²SCAN+rVV10 spin–orbit single point in our DFT code (192 atoms): 20 s on one H200.", "r²SCAN+rVV10 spin–orbit single point with a search for a lower electronic state in our DFT code, 3 runs (192 atoms): 26 to 52 s each on one H100."]}